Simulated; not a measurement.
{"material": "TiS on ZnO(0001)", "family": "contacts to zinc oxide and gallium oxide", "design": {"semiconductor": "ZnO", "face": "(0001)", "contact": "TiS"}, "name": "TiS on ZnO(0001)", "semiconductor": "ZnO", "semiconductor_face": "(0001)", "contact": "TiS", "contact_structure": "relaxed from COD 9008918", "contact_space_group": "P6_3/mmc", "spin": "none, so any magnetic order is left out", "terminating_element": null, "segregated_element": null, "method": "Periodic cells of alternating semiconductor and contact, each with two interfaces and its own orientation of the contact, which takes the strain. The learned potential PET-MAD chose each cell's endings and arrangement. Our DFT code then relaxed all but the semiconductor's middle in r²SCAN (PAW, 480 eV). A barrier joins r²SCAN's Fermi level to the bulk's HSE06 band edges through the electrostatic potential in that middle, with spin–orbit coupling in the valence edge. It is the named face's, and the interface energy is the mean of that face's and the opposite one's. The interface energy is against the bulk semiconductor and the strained contact, whose strain energy is the learned potential's, at the chemical potentials given, which are in the middle of any range that is left free, and against the pure element for any added atoms. That with no reservoir has each cell at the potentials that favour it least, of those that the two crystals allow. A relaxation has settled once its forces are under 0.12 eV/Å and the next step promises under 0.03 eV, or once they are under 0.35 eV/Å and two steps have gained under 0.03 eV.", "check_against_measurements": {"summary": "This method failed its comparison with measurements on such contacts. Against published electron barriers of 28 contacts on ZnO and β-Ga₂O₃, it was 0.57 eV off (root mean square), and 0.28 eV too low on average. The difference between two contacts was 0.75 eV off, which is worse than the 0.25 eV of predicting none, as it makes barriers vary with the metal far more than measured ones do. Compounds and interface energies are unchecked. That comparison came before the search was made to favour stoichiometric faces, and a rerun of most of its cases was still worse than predicting none. The calculated gaps of ZnO and β-Ga₂O₃ are only 2.50 and 4.19 eV, against a measured 3.35 (as quoted in Allen's thesis, University of Canterbury, 2008) and 4.88 (as quoted by Mock et al., Physical Review B 96, 245205, 2017), so hole barriers are probably too low. So these values are this method's, and aren't known to be a real contact's.", "properties": {}}, "notes": ["on this polar face the barrier is rough, as the potential's slope in the semiconductor's middle is followed in a straight line to the face", "every interface is clean and at 0 K; the search lets the outer 3 to 4 Å of each crystal mix, which for a reactive metal can take up most or all of the contact, as that may be only 11 Å thick", "the search is short and can miss the lowest arrangement, and the barriers have no image lowering or band bending", "the k-mesh is shifted to leave out the zone's centre, so states at a band's very edge aren't sampled; a negative barrier means that the Fermi level lies in the band, and its size is rough", "VASP supplied the band edges' small steps from the k-mesh to the true extrema, and the spin–orbit shift", "in choosing the cells, any more or less O than a stoichiometric face has was priced at whichever end of the semiconductor's range of chemical potentials favours it least", "the search could add or remove outer atoms, so the element that meets the contact needn't be the one that usually ends this face"], "caution": "Some of these results are doubtful; see the notes after them.", "electron_barrier_eV": -0.74, "hole_barrier_eV": 3.24, "hse06_band_gap_eV": 2.5, "interface_energy_J_per_m2": -2.54, "interface_energy_with_no_reservoir_J_per_m2": 0.43, "values_are": "means over the cells", "cells_without_a_result": 0, "barrier_standard_error_eV": 0.63, "barrier_standard_error_is": "from these cells' scatter", "chemical_potentials_against_the_elements_eV": {"Zn": -1.64, "O": -1.64, "Ti": -1.59, "S": -1.59}, "cells": [{"contact_face": "(0001)", "contact_strains_percent": [-0.9, -0.9], "area_angstrom2": 27.3, "formula": "O28S12Ti13Zn23", "electron_barrier_eV": -0.1, "hole_barrier_eV": 2.6, "interface_energy_J_per_m2": -2.8, "rough_electron_barrier_at_the_opposite_face_eV": -0.22, "depth_of_the_deepest_atom_whose_bonding_differs_from_the_bulks_angstrom": 5.1, "k_mesh": [6, 6, 1], "largest_force_eV_per_angstrom": 0.103, "relaxation_settled": true, "thickest_mixed_layer_angstrom": 0.7, "contact_atoms": 25, "contact_atoms_over_3.6_angstrom_from_the_semiconductors": 15, "structure_from_the_learned_potential": {"lattice_angstrom": [[0.0, 5.61, 0.0], [-4.858, -2.805, 0.0], [-0.769, -1.852, 36.179]], "species": ["Ti", "Ti", "Ti", "S", "S", "S", "O", "O", "O", "Zn", "Zn", "Ti", "O", "O", "O", "Zn", "Zn", "Zn", "O", "O", "O", "Zn", "Zn", "Zn", "O", "O", "O", "Zn", "Zn", "Zn", "O", "O", "O", "Zn", "Zn", "Zn", "O", "O", "O", "Zn", "Zn", "Zn", "O", "O", "O", "Zn", "Zn", "Zn", "Zn", "Zn", "O", "O", "O", "Zn", "Ti", "O", "O", "O", "O", "Ti", "Ti", "S", "S", "S", "Ti", "Ti", "Ti", "S", "S", "S", "Ti", "Ti", "Ti", "S", "S", "S"], "cartesian_positions_angstrom": [[0.0, 3.752, -14.608], [-1.622, 0.941, -14.609], [-3.236, 3.746, -14.61], [-3.239, 1.877, -13.176], [-1.62, 4.682, -13.176], [-0.0, 1.877, -13.174], [-1.534, 0.982, -10.477], [-4.856, 0.838, -10.478], [-3.319, -1.823, -10.479], [-3.237, 1.868, -10.182], [-1.618, 4.674, -10.183], [-4.856, -0.936, -10.132], [-4.857, -0.935, -8.217], [-3.236, 1.87, -8.143], [-1.618, 4.675, -8.143], [-1.656, 2.827, -7.5], [-3.2, 0.022, -7.5], [0.002, 5.564, -7.5], [-3.243, -0.001, -5.546], [-0.0, 0.006, -5.546], [-1.615, 2.804, -5.546], [-0.001, 1.87, -4.892], [-1.62, 4.675, -4.894], [-3.24, 1.87, -4.894], [0.0, 1.87, -2.929], [-1.619, 4.675, -2.929], [-3.239, 1.87, -2.929], [-3.239, 0.0, -2.296], [0.0, 0.0, -2.296], [-1.619, 2.805, -2.296], [-3.239, 0.0, -0.316], [0.0, 0.0, -0.316], [-1.619, 2.805, -0.316], [0.0, 1.87, 0.316], [-1.619, 4.675, 0.316], [-3.239, 1.87, 0.316], [0.0, 1.87, 2.296], [-1.619, 4.675, 2.296], [-3.239, 1.87, 2.296], [-3.239, 0.0, 2.929], [0.0, 0.0, 2.929], [-1.619, 2.805, 2.929], [-3.257, -0.034, 4.916], [0.008, -0.007, 4.918], [-1.606, 2.836, 4.914], [-0.029, 1.834, 5.531], [-1.6, 4.708, 5.538], [-3.231, 1.874, 5.647], [-3.413, 0.343, 7.588], [-2.015, 2.791, 7.641], [-0.164, 1.985, 7.62], [-1.782, -0.847, 7.631], [-3.558, 2.091, 8.944], [-0.416, 0.26, 8.544], [-3.18, 1.498, 10.596], [-1.249, 0.775, 10.564], [-3.507, -0.463, 10.775], [-4.955, 1.404, 11.165], [-2.231, 2.951, 11.292], [-0.4, 2.278, 11.653], [-1.843, -0.828, 11.718], [-2.371, 0.937, 13.486], [-4.034, -1.812, 13.515], [-0.75, 3.756, 13.731], [-2.453, -0.885, 15.075], [-3.93, 1.944, 15.058], [-0.804, 1.818, 15.089], [-4.018, 0.033, 16.72], [-0.768, 0.01, 16.725], [-2.391, 2.834, 16.733], [-4.008, 1.894, 18.318], [-0.77, 1.894, 18.312], [-2.393, -0.91, 18.315], [-2.387, 0.958, 19.912], [-4.012, -1.846, 19.912], [-0.772, 3.766, 19.911]]}, "structure_relaxed_in_r2scan": {"lattice_angstrom": [[0.0, 5.61, 0.0], [-4.858, -2.805, 0.0], [-0.778, -1.857, 36.169]], "species": ["Ti", "Ti", "Ti", "S", "S", "S", "O", "O", "O", "Zn", "Zn", "Ti", "O", "O", "O", "Zn", "Zn", "Zn", "O", "O", "O", "Zn", "Zn", "Zn", "O", "O", "O", "Zn", "Zn", "Zn", "O", "O", "O", "Zn", "Zn", "Zn", "O", "O", "O", "Zn", "Zn", "Zn", "O", "O", "O", "Zn", "Zn", "Zn", "Zn", "Zn", "O", "O", "O", "Zn", "Ti", "O", "O", "O", "O", "Ti", "Ti", "S", "S", "S", "Ti", "Ti", "Ti", "S", "S", "S", "Ti", "Ti", "Ti", "S", "S", "S"], "cartesian_positions_angstrom": [[-0.004, 3.735, -14.564], [-1.621, 0.94, -14.564], [-3.237, 3.745, -14.566], [-3.242, 1.872, -13.11], [-1.62, 4.678, -13.106], [-0.0, 1.871, -13.098], [-1.541, 0.981, -10.418], [-4.858, 0.845, -10.417], [-3.317, -1.824, -10.418], [-3.239, 1.871, -10.209], [-1.62, 4.676, -10.212], [-4.858, -0.934, -10.143], [-4.858, -0.935, -8.204], [-3.239, 1.87, -8.133], [-1.619, 4.675, -8.134], [-1.652, 2.825, -7.514], [-3.206, 0.019, -7.514], [-0.0, 5.572, -7.514], [-3.244, -0.003, -5.543], [-0.0, 0.006, -5.542], [-1.615, 2.802, -5.543], [-0.0, 1.87, -4.901], [-1.62, 4.675, -4.906], [-3.239, 1.87, -4.907], [0.0, 1.87, -2.929], [-1.619, 4.675, -2.929], [-3.239, 1.87, -2.929], [-3.239, 0.0, -2.296], [0.0, 0.0, -2.296], [-1.619, 2.805, -2.296], [-3.239, 0.0, -0.316], [0.0, 0.0, -0.316], [-1.619, 2.805, -0.316], [0.0, 1.87, 0.316], [-1.619, 4.675, 0.316], [-3.239, 1.87, 0.316], [0.0, 1.87, 2.296], [-1.619, 4.675, 2.296], [-3.239, 1.87, 2.296], [-3.239, 0.0, 2.929], [0.0, 0.0, 2.929], [-1.619, 2.805, 2.929], [-3.253, -0.031, 4.908], [0.02, -0.005, 4.922], [-1.598, 2.842, 4.905], [-0.024, 1.842, 5.553], [-1.598, 4.714, 5.559], [-3.221, 1.87, 5.631], [-3.4, 0.356, 7.62], [-2.014, 2.783, 7.654], [-0.149, 1.99, 7.638], [-1.775, -0.85, 7.649], [-3.533, 2.062, 8.946], [-0.401, 0.259, 8.58], [-3.171, 1.501, 10.633], [-1.252, 0.802, 10.559], [-3.502, -0.454, 10.842], [-4.977, 1.417, 11.104], [-2.275, 2.966, 11.313], [-0.404, 2.292, 11.681], [-1.827, -0.834, 11.752], [-2.38, 0.926, 13.507], [-4.064, -1.819, 13.54], [-0.755, 3.75, 13.731], [-2.458, -0.912, 15.095], [-3.954, 1.929, 15.087], [-0.807, 1.833, 15.119], [-4.024, 0.021, 16.74], [-0.776, 0.007, 16.744], [-2.403, 2.825, 16.75], [-4.018, 1.884, 18.344], [-0.788, 1.89, 18.341], [-2.4, -0.921, 18.343], [-2.399, 0.95, 19.944], [-4.02, -1.854, 19.944], [-0.781, 3.757, 19.944]]}}, {"contact_face": "(0001)", "contact_strains_percent": [-0.9, -0.9], "area_angstrom2": 63.6, "formula": "O66S36Ti41Zn56", "electron_barrier_eV": -1.37, "hole_barrier_eV": 3.87, "interface_energy_J_per_m2": -2.29, "rough_electron_barrier_at_the_opposite_face_eV": 0.78, "depth_of_the_deepest_atom_whose_bonding_differs_from_the_bulks_angstrom": 5.5, "k_mesh": [4, 4, 1], "largest_force_eV_per_angstrom": 0.054, "relaxation_settled": true, "thickest_mixed_layer_angstrom": 2.3, "contact_atoms": 77, "contact_atoms_over_3.6_angstrom_from_the_semiconductors": 49, "structure_from_the_learned_potential": {"lattice_angstrom": [[-1.619, 8.415, 0.0], [-6.478, -5.61, 0.0], [1.539, -0.123, 41.49]], "species": ["Ti", "Ti", "Ti", "Ti", "Ti", "Ti", "Ti", "S", "S", "S", "S", "S", "S", "S", "Ti", "Ti", "Ti", "Ti", "Ti", "O", "O", "O", "O", "O", "O", "O", "Ti", "Zn", "S", "O", "Zn", "Zn", "Zn", "Zn", "Zn", "Zn", "O", "O", "O", "O", "O", "O", "O", "Zn", "Zn", "Zn", "Zn", "Zn", "Zn", "Zn", "O", "O", "O", "O", "O", "O", "O", "Zn", "Zn", "Zn", "Zn", "Zn", "Zn", "Zn", "O", "O", "O", "O", "O", "O", "O", "Zn", "Zn", "Zn", "Zn", "Zn", "Zn", "Zn", "O", "O", "O", "O", "O", "O", "O", "Zn", "Zn", "Zn", "Zn", "Zn", "Zn", "Zn", "O", "O", "O", "O", "O", "O", "O", "Zn", "Zn", "Zn", "Zn", "Zn", "Zn", "Zn", "O", "O", "O", "O", "O", "O", "O", "Zn", "Zn", "Zn", "Zn", "Zn", "Zn", "Zn", "Zn", "Zn", "Zn", "O", "O", "O", "O", "O", "Zn", "Zn", "Zn", "O", "O", "Zn", "O", "O", "Ti", "Ti", "O", "O", "O", "O", "O", "O", "O", "Ti", "Ti", "Ti", "Ti", "Ti", "S", "S", "S", "S", "S", "S", "S", "Ti", "Ti", "Ti", "Ti", "Ti", "Ti", "Ti", "S", "S", "S", "S", "S", "S", "S", "Ti", "Ti", "Ti", "Ti", "Ti", "Ti", "Ti", "S", "S", "S", "S", "S", "S", "S", "Ti", "Ti", "Ti", "Ti", "Ti", "Ti", "Ti", "S", "S", "S", "S", "S", "S", "S"], "cartesian_positions_angstrom": [[-5.556, -2.253, -17.231], [-4.657, 4.233, -17.214], [-5.179, 1.034, -17.21], [-2.485, -1.062, -17.208], [-1.982, 2.166, -17.192], [-7.626, 2.944, -17.2], [-1.575, 5.436, -17.187], [-3.879, 2.459, -15.764], [-4.388, -0.733, -15.742], [-0.911, 3.684, -15.707], [-1.362, 0.447, -15.677], [-4.894, -3.988, -15.666], [-3.411, 5.633, -15.647], [-6.981, 1.245, -15.606], [-5.076, 0.94, -14.007], [-2.581, -1.033, -13.99], [-5.609, -2.153, -13.988], [-4.559, 4.189, -13.992], [-7.631, 3.003, -13.531], [-5.673, 2.683, -13.419], [-3.705, -2.522, -13.396], [-6.765, -3.555, -13.268], [-3.231, 0.719, -13.238], [-5.853, -0.518, -13.208], [-2.565, 7.372, -13.109], [-3.064, 3.688, -13.058], [-2.128, 2.172, -12.676], [-2.414, 6.693, -11.156], [-7.396, 3.11, -11.104], [-2.018, 2.107, -10.919], [-5.043, -0.924, -10.099], [-6.371, -3.187, -10.126], [-6.068, 1.496, -10.095], [-1.175, 4.869, -10.032], [-3.586, 1.291, -10.012], [-2.774, -2.089, -9.656], [-4.802, 4.824, -8.253], [-6.482, -3.742, -8.22], [-6.451, 1.867, -8.172], [-3.264, 1.841, -8.154], [-1.577, 4.644, -8.118], [-1.696, -1.016, -8.144], [-4.852, -0.948, -8.022], [-1.67, 8.376, -7.666], [-4.855, 2.933, -7.612], [-1.632, 2.752, -7.537], [-4.862, -2.854, -7.49], [-3.158, 5.563, -7.396], [-3.222, -0.016, -7.416], [-6.449, 0.024, -7.418], [-4.87, -2.826, -5.527], [-6.476, 0.015, -5.479], [-3.23, 0.008, -5.472], [-4.861, 2.834, -5.618], [-0.002, -0.005, -5.639], [-1.627, 2.789, -5.563], [-3.22, 5.597, -5.468], [-6.495, -3.775, -4.918], [-1.597, 4.64, -4.887], [-4.854, -0.954, -4.898], [-6.48, 1.912, -4.925], [-1.586, -0.923, -4.901], [-3.268, 1.895, -4.91], [-4.866, 4.671, -4.895], [-6.478, -3.74, -2.929], [-1.619, 4.675, -2.929], [-4.858, -0.935, -2.929], [-6.478, 1.87, -2.929], [-1.619, -0.935, -2.929], [-3.239, 1.87, -2.929], [-4.858, 4.675, -2.929], [-4.858, -2.805, -2.296], [-6.478, 0.0, -2.296], [-3.239, 0.0, -2.296], [-4.858, 2.805, -2.296], [0.0, 0.0, -2.296], [-1.619, 2.805, -2.296], [-3.239, 5.61, -2.296], [-4.858, -2.805, -0.316], [-6.478, 0.0, -0.316], [-3.239, 0.0, -0.316], [-4.858, 2.805, -0.316], [0.0, 0.0, -0.316], [-1.619, 2.805, -0.316], [-3.239, 5.61, -0.316], [-6.478, -3.74, 0.316], [-1.619, 4.675, 0.316], [-4.858, -0.935, 0.316], [-6.478, 1.87, 0.316], [-1.619, -0.935, 0.316], [-3.239, 1.87, 0.316], [-4.858, 4.675, 0.316], [-6.478, -3.74, 2.296], [-1.619, 4.675, 2.296], [-4.858, -0.935, 2.296], [-6.478, 1.87, 2.296], [-1.619, -0.935, 2.296], [-3.239, 1.87, 2.296], [-4.858, 4.675, 2.296], [-4.858, -2.805, 2.929], [-6.478, 0.0, 2.929], [-3.239, 0.0, 2.929], [-4.858, 2.805, 2.929], [0.0, 0.0, 2.929], [-1.619, 2.805, 2.929], [-3.239, 5.61, 2.929], [-4.886, -2.837, 4.92], [-6.486, 0.014, 4.934], [-3.258, 0.003, 4.958], [-4.842, 2.828, 4.945], [0.034, -0.037, 4.885], [-1.646, 2.834, 4.908], [-3.266, 5.598, 4.998], [-6.514, -3.753, 5.675], [-1.606, 4.691, 5.558], [-4.897, -0.974, 5.498], [-6.425, 1.867, 5.55], [-1.613, -0.925, 5.257], [-3.249, 1.884, 5.546], [-4.913, 4.67, 5.611], [-8.054, 3.114, 7.623], [-1.406, 2.677, 7.676], [-3.206, 5.455, 8.232], [-4.864, -0.933, 7.483], [-1.538, 4.68, 7.628], [-3.217, 1.858, 7.599], [-6.438, 1.976, 7.574], [-4.906, 4.707, 7.67], [-4.959, -2.754, 8.177], [-3.28, -0.016, 8.123], [-6.389, 0.11, 8.226], [-6.534, -3.731, 8.901], [-1.421, -0.931, 8.318], [-4.79, 2.813, 8.31], [-3.383, -0.697, 10.054], [-5.614, -1.765, 10.171], [-6.668, -3.384, 10.742], [-1.402, -0.885, 10.268], [-5.483, 0.844, 10.107], [-4.184, 2.82, 10.447], [-1.664, 0.932, 10.676], [-4.827, -4.037, 10.758], [-3.73, 5.635, 10.438], [-1.464, 3.82, 10.678], [-1.272, 7.029, 10.647], [-4.035, -2.198, 11.184], [-6.102, 2.48, 11.155], [-3.735, 0.881, 11.182], [-6.544, -0.362, 11.254], [-3.123, 4.088, 11.372], [-2.838, -0.858, 12.944], [-5.841, -2.081, 13.001], [-5.411, 1.085, 12.99], [-4.903, 4.338, 13.124], [-2.431, 2.316, 13.081], [-1.92, 5.546, 13.12], [-7.915, 3.142, 13.074], [-0.539, 2.076, 14.555], [-3.986, -2.255, 14.56], [-2.649, 7.321, 14.55], [-3.56, 0.82, 14.575], [-6.516, -0.386, 14.597], [-3.053, 4.037, 14.61], [-6.085, 2.824, 14.576], [-7.251, 1.385, 16.204], [-4.237, 2.582, 16.223], [-5.146, -3.812, 16.184], [-1.213, 3.789, 16.229], [-3.769, 5.814, 16.21], [-4.694, -0.611, 16.244], [-1.692, 0.603, 16.207], [-6.094, 2.867, 17.807], [-3.079, 4.07, 17.808], [-4.001, -2.36, 17.812], [-6.552, -0.341, 17.823], [-2.612, 7.28, 17.808], [-3.533, 0.864, 17.821], [-0.515, 2.052, 17.81], [-7.936, 3.13, 19.43], [-4.923, 4.327, 19.426], [-5.852, -2.086, 19.43], [-1.924, 5.538, 19.428], [-2.844, -0.876, 19.425], [-5.388, 1.124, 19.428], [-2.375, 2.332, 19.426], [-6.082, 2.86, 21.035], [-3.065, 4.065, 21.047], [-3.994, -2.342, 21.038], [-6.551, -0.354, 21.042], [-2.622, 7.285, 21.045], [-3.524, 0.864, 21.047], [-0.542, 2.06, 21.055], [-7.236, 1.388, 22.62], [-4.237, 2.608, 22.628], [-5.147, -3.828, 22.622], [-1.219, 3.8, 22.66], [-3.767, 5.808, 22.63], [-4.696, -0.609, 22.631], [-1.692, 0.593, 22.67]]}, "structure_relaxed_in_r2scan": {"lattice_angstrom": [[-1.619, 8.415, 0.0], [-6.478, -5.61, 0.0], [1.445, -0.072, 41.503]], "species": ["Ti", "Ti", "Ti", "Ti", "Ti", "Ti", "Ti", "S", "S", "S", "S", "S", "S", "S", "Ti", "Ti", "Ti", "Ti", "Ti", "O", "O", "O", "O", "O", "O", "O", "Ti", "Zn", "S", "O", "Zn", "Zn", "Zn", "Zn", "Zn", "Zn", "O", "O", "O", "O", "O", "O", "O", "Zn", "Zn", "Zn", "Zn", "Zn", "Zn", "Zn", "O", "O", "O", "O", "O", "O", "O", "Zn", "Zn", "Zn", "Zn", "Zn", "Zn", "Zn", "O", "O", "O", "O", "O", "O", "O", "Zn", "Zn", "Zn", "Zn", "Zn", "Zn", "Zn", "O", "O", "O", "O", "O", "O", "O", "Zn", "Zn", "Zn", "Zn", "Zn", "Zn", "Zn", "O", "O", "O", "O", "O", "O", "O", "Zn", "Zn", "Zn", "Zn", "Zn", "Zn", "Zn", "O", "O", "O", "O", "O", "O", "O", "Zn", "Zn", "Zn", "Zn", "Zn", "Zn", "Zn", "Zn", "Zn", "Zn", "O", "O", "O", "O", "O", "Zn", "Zn", "Zn", "O", "O", "Zn", "O", "O", "Ti", "Ti", "O", "O", "O", "O", "O", "O", "O", "Ti", "Ti", "Ti", "Ti", "Ti", "S", "S", "S", "S", "S", "S", "S", "Ti", "Ti", "Ti", "Ti", "Ti", "Ti", "Ti", "S", "S", "S", "S", "S", "S", "S", "Ti", "Ti", "Ti", "Ti", "Ti", "Ti", "Ti", "S", "S", "S", "S", "S", "S", "S", "Ti", "Ti", "Ti", "Ti", "Ti", "Ti", "Ti", "S", "S", "S", "S", "S", "S", "S"], "cartesian_positions_angstrom": [[-5.485, -2.395, -17.293], [-4.581, 4.084, -17.263], [-5.074, 0.893, -17.272], [-2.465, -1.2, -17.276], [-1.995, 2.055, -17.253], [-7.558, 2.801, -17.273], [-1.542, 5.265, -17.254], [-3.851, 2.332, -15.766], [-4.33, -0.876, -15.807], [-0.832, 3.537, -15.783], [-1.31, 0.308, -15.769], [-4.847, -4.131, -15.715], [-3.373, 5.502, -15.692], [-6.92, 1.088, -15.702], [-5.09, 0.716, -14.051], [-2.454, -1.071, -14.009], [-5.523, -2.424, -14.004], [-4.673, 4.06, -13.959], [-7.502, 3.059, -13.648], [-5.665, 2.432, -13.458], [-3.566, -2.525, -13.464], [-6.892, -3.626, -13.316], [-3.226, 0.583, -13.269], [-5.794, -0.725, -13.231], [-2.515, 7.44, -13.069], [-3.193, 3.562, -12.941], [-2.201, 2.084, -12.652], [-2.184, 6.833, -11.167], [-7.208, 3.228, -11.127], [-1.997, 1.977, -10.892], [-5.054, -0.944, -10.063], [-6.474, -3.212, -10.127], [-5.99, 1.566, -10.078], [-1.192, 4.891, -10.041], [-3.511, 1.098, -9.987], [-2.73, -1.892, -9.661], [-4.789, 4.823, -8.234], [-6.49, -3.739, -8.201], [-6.448, 1.874, -8.155], [-3.258, 1.818, -8.143], [-1.572, 4.651, -8.111], [-1.687, -1.011, -8.095], [-4.875, -0.948, -7.961], [-1.658, 8.385, -7.672], [-4.836, 2.935, -7.634], [-1.636, 2.761, -7.546], [-4.848, -2.86, -7.518], [-3.16, 5.549, -7.406], [-3.241, -0.022, -7.39], [-6.46, 0.034, -7.42], [-4.87, -2.829, -5.526], [-6.48, 0.019, -5.466], [-3.232, 0.003, -5.443], [-4.856, 2.83, -5.613], [0.001, -0.003, -5.622], [-1.626, 2.792, -5.556], [-3.222, 5.595, -5.46], [-6.492, -3.77, -4.928], [-1.599, 4.644, -4.893], [-4.862, -0.961, -4.908], [-6.474, 1.916, -4.933], [-1.581, -0.928, -4.91], [-3.265, 1.897, -4.916], [-4.867, 4.67, -4.907], [-6.478, -3.74, -2.929], [-1.619, 4.675, -2.929], [-4.858, -0.935, -2.929], [-6.478, 1.87, -2.929], [-1.619, -0.935, -2.929], [-3.239, 1.87, -2.929], [-4.858, 4.675, -2.929], [-4.858, -2.805, -2.296], [-6.478, 0.0, -2.296], [-3.239, 0.0, -2.296], [-4.858, 2.805, -2.296], [0.0, 0.0, -2.296], [-1.619, 2.805, -2.296], [-3.239, 5.61, -2.296], [-4.858, -2.805, -0.316], [-6.478, 0.0, -0.316], [-3.239, 0.0, -0.316], [-4.858, 2.805, -0.316], [0.0, 0.0, -0.316], [-1.619, 2.805, -0.316], [-3.239, 5.61, -0.316], [-6.478, -3.74, 0.316], [-1.619, 4.675, 0.316], [-4.858, -0.935, 0.316], [-6.478, 1.87, 0.316], [-1.619, -0.935, 0.316], [-3.239, 1.87, 0.316], [-4.858, 4.675, 0.316], [-6.478, -3.74, 2.296], [-1.619, 4.675, 2.296], [-4.858, -0.935, 2.296], [-6.478, 1.87, 2.296], [-1.619, -0.935, 2.296], [-3.239, 1.87, 2.296], [-4.858, 4.675, 2.296], [-4.858, -2.805, 2.929], [-6.478, 0.0, 2.929], [-3.239, 0.0, 2.929], [-4.858, 2.805, 2.929], [0.0, 0.0, 2.929], [-1.619, 2.805, 2.929], [-3.239, 5.61, 2.929], [-4.887, -2.842, 4.919], [-6.476, 0.022, 4.928], [-3.242, 0.006, 4.949], [-4.819, 2.836, 4.939], [0.055, -0.065, 4.87], [-1.628, 2.849, 4.922], [-3.266, 5.605, 4.989], [-6.514, -3.766, 5.646], [-1.601, 4.714, 5.573], [-4.887, -0.975, 5.494], [-6.399, 1.877, 5.563], [-1.6, -0.917, 5.276], [-3.226, 1.887, 5.56], [-4.909, 4.676, 5.635], [-8.072, 3.089, 7.595], [-1.506, 2.761, 7.825], [-3.21, 5.488, 8.312], [-4.846, -0.916, 7.464], [-1.542, 4.723, 7.632], [-3.224, 1.85, 7.598], [-6.412, 1.994, 7.582], [-4.896, 4.724, 7.677], [-4.936, -2.718, 8.226], [-3.235, -0.043, 8.128], [-6.368, 0.13, 8.223], [-6.555, -3.728, 8.783], [-1.388, -0.92, 8.35], [-4.782, 2.836, 8.344], [-3.341, -0.748, 10.035], [-5.559, -1.892, 10.117], [-6.617, -3.59, 10.7], [-1.323, -0.86, 10.322], [-5.497, 0.726, 10.057], [-4.229, 2.726, 10.392], [-1.775, 0.954, 10.634], [-4.76, -4.106, 10.654], [-3.718, 5.56, 10.378], [-1.459, 3.702, 10.606], [-1.272, 6.692, 10.599], [-3.99, -2.264, 11.157], [-6.326, 2.411, 11.036], [-3.765, 0.814, 11.133], [-6.564, -0.511, 11.185], [-3.129, 3.987, 11.296], [-2.888, -0.931, 12.932], [-5.87, -2.183, 12.94], [-5.47, 1.007, 12.93], [-4.928, 4.269, 13.04], [-2.489, 2.249, 13.05], [-1.966, 5.429, 13.06], [-7.946, 3.026, 12.952], [-0.555, 1.952, 14.467], [-4.036, -2.39, 14.514], [-2.65, 7.212, 14.482], [-3.624, 0.758, 14.517], [-6.568, -0.467, 14.525], [-3.121, 3.978, 14.566], [-6.125, 2.777, 14.502], [-7.281, 1.302, 16.147], [-4.286, 2.504, 16.173], [-5.194, -3.902, 16.141], [-1.256, 3.695, 16.165], [-3.808, 5.728, 16.163], [-4.739, -0.698, 16.175], [-1.733, 0.512, 16.138], [-6.132, 2.783, 17.754], [-3.118, 3.983, 17.756], [-4.044, -2.435, 17.755], [-6.589, -0.426, 17.756], [-2.654, 7.196, 17.746], [-3.575, 0.774, 17.756], [-0.571, 1.967, 17.749], [-7.98, 3.044, 19.376], [-4.967, 4.244, 19.373], [-5.898, -2.169, 19.372], [-1.962, 5.451, 19.371], [-2.885, -0.966, 19.372], [-5.431, 1.038, 19.373], [-2.421, 2.24, 19.37], [-6.132, 2.781, 20.988], [-3.107, 3.976, 20.987], [-4.041, -2.429, 20.989], [-6.59, -0.432, 20.995], [-2.656, 7.193, 20.992], [-3.572, 0.77, 20.996], [-0.579, 1.981, 21.002], [-7.278, 1.298, 22.584], [-4.274, 2.516, 22.576], [-5.2, -3.913, 22.586], [-1.27, 3.713, 22.608], [-3.807, 5.71, 22.577], [-4.735, -0.7, 22.586], [-1.73, 0.505, 22.608]]}}], "notes_on_the_results": {"notes": ["in cells 1 and 2 one or more of the contact's atoms have at least four O neighbours, as in their oxide, which the mixed layer's thickness can miss; the barrier is that of this reacted interface", "in cells 1 and 2 the two interfaces together hold much more O than the semiconductor's formula gives, as the search could add and remove atoms; a real contact with less O to draw on could have another barrier", "at electron barriers under 0.37 eV the Fermi level is inside r²SCAN's own conduction band, whose electrons may hold the barrier up", "in 1 of its 2 cells the two crystals have mixed, so the interface isn't abrupt: the barrier there is that of the mixed layer found, and not of the contact's own crystal and face, and the interface energy includes the heat of that reaction, as far as this thin cell and short search let it go", "the search could add or remove atoms at the chemical potentials given, as if from a reservoir, and the interface energy includes what that gained; had the two crystals been their only source, with pure elements left over, the same cells would give 0.43 J/m², or less if those elements reacted in turn"]}, "run_times": ["structure search with the learned potential PET-MAD, 2 runs (76 to 199 atoms): 352 to 1,245 s each on 16 vCPUs (AMD EPYC).", "r²SCAN relaxation in our DFT code, 2 runs (76 to 199 atoms): 260 to 1,144 s each on 16 vCPUs (Intel Xeon).", "r²SCAN single point in our DFT code (76 atoms): 129 s on 16 vCPUs (AMD EPYC).", "r²SCAN single point in our DFT code (199 atoms): 235 s on 16 vCPUs (AMD EPYC)."]}